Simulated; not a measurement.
{"formula": "AcUHfO6", "space_group": "P-31c", "property": "effective masses", "method": {"name": "r²SCAN+U without spin–orbit coupling or phonons, as the bare bands' conductivity masses, averaged over each edge's carriers at 300 K", "program": "The DFT code and BoltzTraP2 26.3.1"}, "notes": ["A carrier's mass is the harmonic mean over directions.", "The distance to the next band is the least at one k-point, among the states within 0.1 eV of the edge.", "A density-of-states mass is that of one band with both spins which would hold as many carriers.", "The moments are held in their order, which a real crystal may have lost at 300 K. Another order, even of nearly the same energy, can halve or double a heavy mass.", "Values are capped at 50 mₑ. A heavier mass is only rough, and the interpolation's noise can make it far too light.", "These masses can depend strongly on the U, and with the same U two codes differed by a quarter in one of our tests. Real carriers in such a crystal may hop as small polarons, which are left out.", "In reality an actinide's 5f bands are much changed by spin–orbit coupling and by correlation, which are left out, so the figures for any edge that is made of them are only a rough guide.", "Coordinates of k are in the reciprocal axes of the conventional cell.", "The remaining notes are on the crystal's structure and ground state.", "The ground state's moments on uranium are the spins alone, without the orbital moments that spin–orbit coupling brings. The real moments on uranium, and their order, may be quite different, or they may vanish.", "In our tests on UO₂, CeO₂ and CeF₃, the gap in r²SCAN+U was about 1 to 3 eV too narrow (against the measured gaps in Chen and Kaltsoyannis, J. Phys. Chem. C 126, 11426, 2022; Lukens et al., Chemical Science, 2023; and Itoh et al., Journal of Luminescence, 2009).", "With spin–orbit coupling a gap in r²SCAN+U is usually too narrow, so it needn't be nearer the real one than the gap without.", "r²SCAN+U can choose the wrong magnetic order, or give one to a crystal that really has none."], "caution": "Some of these results are doubtful; see the notes after them.", "values": {"electron_mass_mₑ": 6.7, "electron_masses_by_direction_mₑ": {"in the ab plane": 4.7, "along c": 42}, "electron_density_of_states_mass_mₑ": 11, "effective_density_of_conduction_states_at_300_K_per_cm3": 9.7e+20, "conduction_bottom_at": "near k = (0.26, 0, 0)", "distance_to_the_next_conduction_band_of_its_spin_eV": 0.0, "distance_to_the_conduction_bottom_of_the_other_spin_eV": 0.28, "hole_mass_mₑ": "over 50", "hole_masses_by_direction_mₑ": {"in the ab plane": "over 50", "along c": "over 50"}, "hole_density_of_states_mass_mₑ": 25, "effective_density_of_valence_states_at_300_K_per_cm3": 3.2e+21, "valence_top_at": "Γ", "distance_to_the_next_valence_band_of_its_spin_eV": 0.0, "distance_to_the_valence_top_of_the_other_spin_eV": 1.27}, "structure": {"cell": {"a": 5.686, "c": 10.419}, "sites": [["Ac", "2b", 0, 0, 0], ["U", "2c", "1/3", "2/3", 0.25], ["Hf", "2d", "2/3", "1/3", 0.25], ["O", "12i", 0.0084, 0.3704, 0.6432]], "relaxed_in": "r²SCAN+U (U = 1 eV on uranium)", "starting_structure": "a calculated one from the Alexandria database"}, "ground_state": {"method": "r²SCAN+U", "program": "dft", "energy_above_hull_meV_per_atom": 60, "magnetic_order": "ferromagnetic", "kind_of_order_is_decided_in_this_method": false}, "notes_on_the_results": {"notes": ["The valence band comes within 0.02 eV of its top at a point near k = (0.26, 0, 0) too.", "Holes, whose edge lies at Γ: 160 mₑ in the ab plane and 56 along c, with a harmonic mean of 98. Their band comes within 0.02 eV of that edge at a point near k = (0.26, 0, 0), where the gap counts as direct. Their density-of-states mass, that of one band with both spins which would hold as many carriers as all their valleys do, is 25.1 mₑ. At the edge's own wavevector, the next band of its spin lies 0.08 eV lower. Among the states within 0.1 eV of the edge, that vertical distance falls to zero. The other spin's edge lies about 1.27 eV lower.", "A check of the slopes at some points suggests that the interpolation makes the holes about 7% too light.", "The remaining notes are on the crystal's structure and ground state.", "The magnetic order is undecided, since the lowest states are too close to rank with confidence."], "on_the_method": {"known_error": "We have no test on magnets or on bands as narrow as its electrons' and holes', whose masses depend strongly on the functional and the U, and whose real carriers often hop as small polarons."}}, "run_times": {"this_property": ["r²SCAN+U single point with band energies, 5 runs (18 atoms, 196 k-points, spin-polarised): from 42 s (bands at 1 k-point) to 2.5 min (bands at 320 k-points) on 16 vCPUs (Intel Xeon), summing to 7.9 min.", "BoltzTraP2, band interpolation and Boltzmann transport (18 atoms, 18 bands, 212 irreducible k-points): 6 s on 4 vCPUs (AMD EPYC).", "Together these used 2.1 vCPU-hours."]}}